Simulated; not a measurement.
{"material": "amorphous Si₉₅Mg₅ oxide", "family": "silicate glasses and oxynitrides", "design": {"base": "Si", "second": "Mg", "second_percent": 5, "third": null, "third_percent": 0, "fourth": null, "fourth_percent": 0, "nitrogen": 0}, "nominal_atomic_percent": {"Mg": 1.69, "O": 66.1, "Si": 32.2}, "method": "One cell of this glass, which learned potentials quenched from the melt and DFT then relaxed. One cell's values scatter about the glass's. Springs kept the hot anions from pairing. So fast a quench leaves more disorder than a real glass has, and the composition may really crystallise or unmix. VASP then calculated the cells in r²SCAN+rVV10 at one k-point, without spin. A learned potential proposes how the ions follow a strain or a field, and directions in which it slides are pinned. That can leave one cell's modulus a fifth too high. The moduli are Voigt's averages, an upper bound. Neighbours are counted within 1.32 times the cation's usual distance to its three nearest anions, and their means are over the cations. The mean bond length averages each kind of bond's median. The formation energy is from the elements' crystals and molecules, with no correction. The electrons' responses are plain r²SCAN's. The spectrum is of independent electrons on a finer mesh, with the empty bands raised by HSE06's shift. Tauc's line is fitted where α is 30,000 to 200,000 per cm, and no gap is given where it ends well below the cells' lowest transitions. The index is at 633 nm, from ε∞ in a finite field, with that spectrum's dispersion.", "check_against_measurements": {"summary": "Against measurements on dense films and bulk glasses of oxides and oxynitrides, this method's mean error, and its root-mean-square error in a change, were: density 1% low and 5% (45 cases); Young's modulus 18% low and 21% (29 cases); index 1% high and 3% (34 cases); dielectric constant κ 3% low and 37% (76 cases); Tauc gap 13% low and 23% (31 cases, and 1 with no value). Over amorphous materials of all sorts, they were 1% high and 2% for 50 bond lengths, and 1% high and 13% for 53 coordination numbers. No formation energy or thermal conductivity was compared.", "properties": {"density": {"bar": "met", "least_change_taken_as_resolved": "12%"}, "Young's modulus": {"bar": "missed, with an error in a change of 21% (23% among films), against a bar of 11% and 64% for predicting no change", "least_change_taken_as_resolved": "26%"}, "refractive index": {"bar": "missed, with an error in a change of 4.1% among films, against a bar of 3.5% and 19% for predicting no change", "least_change_taken_as_resolved": "7%"}, "dielectric constant κ": {"bar": "missed, with an error in a change of 37% (45% among films), against a bar of 15% and 90% for predicting no change", "least_change_taken_as_resolved": "57%"}, "Tauc gap": {"bar": "missed, with an error in a change of 23%, against a bar of 9% and 39% for predicting no change", "least_change_taken_as_resolved": "26%"}, "mean bond length": {"bar": "missed, with an error in a change of 2.7% among films, against a bar of 2% and 22% for predicting no change", "least_change_taken_as_resolved": "4%"}, "mean coordination number": {"bar": "missed, with an error in a change of 13% (15% among films), against a bar of 10% and 69% for predicting no change", "least_change_taken_as_resolved": "17%"}}}, "atoms_in_the_cell": {"Mg": 2, "O": 66, "Si": 32}, "density_g_per_cm3": 2.157, "youngs_modulus_gpa": 69.779, "mean_coordination": 4.0, "mean_bond_length_angstrom": 1.645, "formation_energy_ev_per_atom": -2.949, "static_dielectric_constant": 3.87, "refractive_index": 1.451, "tauc_gap_ev": 7.214, "bulk_modulus_gpa": 35.906, "shear_modulus_gpa": 29.665, "electronic_dielectric_constant": 2.085, "hse06_gap_between_levels_at_gamma_ev": 5.577, "failures": [], "structure_from_the_learned_potential": {"cubic_cell_side_angstrom": 11.615, "positions_angstrom": {"Mg": [[3.81, 3.59, 6.07], [7.421, 4.71, 1.779]], "O": [[8.998, 10.86, 10.285], [6.559, 2.874, 0.635], [5.994, 5.587, 0.832], [4.247, 8.715, 4.519], [4.19, 2.917, 10.97], [4.493, 0.126, 8.401], [4.584, 9.086, 8.834], [7.902, 3.062, 9.924], [2.698, 4.795, 9.819], [1.573, 11.572, 0.892], [1.625, 8.429, 5.083], [11.012, 6.9, 4.972], [8.766, 10.283, 6.328], [3.73, 2.76, 8.369], [6.811, 5.185, 3.55], [1.436, 6.833, 11.233], [3.383, 10.913, 2.615], [4.686, 1.048, 1.12], [11.355, 2.049, 1.436], [10.616, 10.803, 8.218], [2.82, 6.388, 3.962], [5.137, 0.977, 3.774], [11.046, 9.357, 3.937], [4.071, 10.117, 0.289], [9.282, 4.039, 1.517], [0.073, 0.15, 3.076], [9.973, 4.442, 5.35], [5.678, 8.196, 1.381], [8.544, 3.195, 7.273], [3.117, 3.394, 4.41], [0.564, 5.098, 6.583], [6.075, 7.6, 5.975], [4.707, 1.715, 6.252], [4.966, 7.266, 10.693], [6.869, 9.697, 4.555], [0.563, 4.874, 3.957], [9.025, 1.783, 0.31], [6.709, 9.852, 11.298], [9.849, 5.387, 7.764], [5.198, 6.516, 8.23], [6.894, 0.776, 10.729], [8.758, 1.012, 8.469], [6.466, 3.031, 4.991], [2.818, 7.266, 9.097], [11.531, 3.429, 8.513], [11.014, 11.378, 5.609], [10.922, 3.472, 11.036], [5.948, 10.686, 2.084], [2.196, 4.471, 2.128], [11.085, 8.929, 6.536], [1.922, 9.014, 1.161], [5.324, 10.089, 6.561], [1.05, 6.831, 2.159], [9.089, 11.141, 3.866], [1.686, 2.408, 10.132], [2.125, 1.871, 2.522], [4.396, 3.338, 2.077], [5.176, 5.061, 5.913], [6.779, 10.55, 8.802], [3.52, 7.025, 6.333], [3.525, 6.823, 1.169], [7.117, 0.545, 5.43], [7.632, 5.263, 6.101], [6.329, 2.079, 8.168], [11.025, 1.125, 9.853], [0.469, 5.99, 9.046]], "Si": [[7.895, 2.362, 8.462], [2.953, 3.228, 2.854], [4.779, 0.125, 2.453], [5.589, 9.695, 0.838], [5.627, 9.035, 5.349], [2.031, 7.409, 1.0], [6.592, 4.664, 4.985], [1.856, 6.206, 9.826], [11.409, 4.973, 8.02], [10.136, 2.934, 0.78], [10.357, 10.36, 6.709], [1.661, 5.65, 3.065], [9.881, 0.158, 9.261], [5.902, 1.537, 5.068], [2.709, 10.421, 1.193], [7.368, 10.897, 10.285], [7.622, 2.131, 11.245], [4.834, 1.608, 7.9], [0.068, 2.605, 9.915], [7.964, 10.819, 5.013], [0.871, 1.024, 1.954], [4.933, 2.601, 0.77], [8.983, 4.597, 6.632], [5.094, 6.845, 0.66], [3.032, 7.672, 4.915], [11.319, 5.331, 5.205], [5.313, 10.332, 8.159], [5.04, 6.549, 6.635], [4.403, 7.536, 9.247], [0.001, 8.383, 5.104], [3.053, 3.227, 9.874], [10.723, 10.956, 4.049]]}}, "structure_relaxed_by_dft": {"cubic_cell_side_angstrom": 11.553, "positions_angstrom": {"Mg": [[3.717, 3.597, 6.105], [7.373, 4.725, 1.772]], "O": [[8.974, 10.762, 10.24], [6.564, 2.857, 0.678], [5.905, 5.507, 0.805], [4.224, 8.672, 4.461], [4.205, 2.951, 10.934], [4.435, 0.138, 8.36], [4.573, 9.045, 8.776], [7.903, 3.042, 9.904], [2.687, 4.81, 9.782], [1.579, 11.542, 0.843], [1.6, 8.39, 5.012], [10.953, 6.812, 4.915], [8.727, 10.242, 6.299], [3.706, 2.787, 8.338], [6.74, 5.246, 3.513], [1.375, 6.827, 11.157], [3.351, 10.842, 2.595], [4.654, 1.05, 1.104], [11.343, 2.102, 1.466], [10.605, 10.735, 8.175], [2.795, 6.34, 3.919], [5.091, 0.961, 3.768], [10.941, 9.281, 3.892], [4.047, 10.039, 0.272], [9.229, 4.06, 1.521], [0.09, 0.124, 3.025], [9.909, 4.355, 5.296], [5.629, 8.12, 1.405], [8.456, 3.161, 7.22], [3.081, 3.415, 4.42], [0.571, 5.011, 6.517], [6.04, 7.569, 5.944], [4.7, 1.76, 6.231], [4.898, 7.24, 10.65], [6.845, 9.655, 4.508], [0.555, 4.776, 3.89], [9.024, 1.769, 0.359], [6.678, 9.753, 11.23], [9.791, 5.334, 7.696], [5.15, 6.467, 8.194], [6.892, 0.754, 10.718], [8.751, 1.002, 8.444], [6.457, 3.036, 4.891], [2.773, 7.267, 9.023], [11.481, 3.377, 8.464], [10.993, 11.291, 5.565], [10.875, 3.479, 10.984], [5.919, 10.625, 2.066], [2.21, 4.422, 2.076], [11.013, 8.838, 6.49], [1.87, 8.979, 1.166], [5.292, 10.063, 6.503], [0.992, 6.765, 2.143], [9.042, 11.122, 3.837], [1.702, 2.411, 10.125], [2.161, 1.835, 2.538], [4.426, 3.312, 2.133], [5.132, 5.029, 5.885], [6.748, 10.526, 8.746], [3.484, 7.001, 6.29], [3.456, 6.783, 1.171], [7.082, 0.566, 5.422], [7.583, 5.249, 6.048], [6.295, 2.048, 8.19], [11.001, 1.098, 9.848], [0.452, 5.953, 8.963]], "Si": [[7.865, 2.337, 8.442], [2.962, 3.208, 2.867], [4.745, 0.123, 2.436], [5.561, 9.613, 0.835], [5.598, 9.0, 5.298], [1.965, 7.376, 0.996], [6.53, 4.669, 4.932], [1.82, 6.205, 9.757], [11.345, 4.914, 7.954], [10.107, 2.956, 0.807], [10.322, 10.287, 6.672], [1.65, 5.585, 3.021], [9.866, 0.132, 9.234], [5.873, 1.556, 5.035], [2.685, 10.368, 1.166], [7.344, 10.816, 10.237], [7.622, 2.11, 11.225], [4.802, 1.619, 7.874], [0.088, 2.586, 9.884], [7.926, 10.783, 4.986], [0.894, 1.032, 1.939], [4.937, 2.609, 0.796], [8.916, 4.549, 6.57], [5.024, 6.787, 0.667], [3.007, 7.634, 4.86], [11.256, 5.241, 5.14], [5.281, 10.299, 8.103], [5.002, 6.52, 6.598], [4.362, 7.506, 9.196], [11.532, 8.306, 5.048], [3.054, 3.248, 9.852], [10.668, 10.89, 4.003]]}}, "run_times": ["melt and quench on the learned potential PET-MAD-S 1.6 (with VASP's single points, to correct its pressure), 5 runs (100 to 101 atoms): 4,221 to 4,540 s each on 4 vCPUs (AMD EPYC).", "r²SCAN+rVV10 relaxation in VASP, 6 runs (100 to 101 atoms): 286 to 644 s each on 16 vCPUs (AMD EPYC, Intel Xeon).", "r²SCAN response to a field in VASP, 4 runs (100 to 101 atoms): 786 to 1,847 s each on 16 vCPUs (AMD EPYC, Intel Xeon).", "r²SCAN+rVV10 force constants in VASP, 4 runs (100 to 101 atoms): 409 to 690 s each on 16 vCPUs (AMD EPYC, Intel Xeon).", "r²SCAN+rVV10 elastic constants in VASP, 6 runs (100 to 101 atoms): 591 to 1,099 s each on 16 vCPUs (AMD EPYC, Intel Xeon).", "HSE06 levels in VASP, 4 runs (100 to 101 atoms): 133 to 176 s each on 16 vCPUs (AMD EPYC, Intel Xeon).", "r²SCAN optical spectrum in VASP, 4 runs (100 to 101 atoms): 342 to 1,166 s each on 16 vCPUs (AMD EPYC, Intel Xeon).", "r²SCAN response to a field in VASP (again, by damped steps, as the Born charges had missed their sum rule), 2 runs (100 to 101 atoms): 1,650 to 3,247 s each on 16 vCPUs (AMD EPYC).", "melt and quench on the learned potential PET-MAD-S 1.6 (100 atoms): 3,268 s on 4 vCPUs (Intel Xeon)."]}